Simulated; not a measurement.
{"formula": "GaAlSe3", "space_group": "Cc", "property": "dielectric response", "method": {"name": "r²SCAN perturbation theory for the field, and r²SCAN+rVV10 finite displacements for the vibrations, at 0 K", "program": "dft", "known_error": "In our tests against measurements, in r²SCAN, electronic permittivities of main-group and closed-shell compounds were typically 4% too high (65 crystals), and static ones under 20 were 4% off (85, mostly measured at room temperature)."}, "notes": ["The indices and the reflectance, at normal incidence, hold well below the gap and above the vibrations, and the polarisability is by Clausius and Mossotti's relation. A single permittivity is a mean over directions, and the single index and the reflectance follow from the mean electronic permittivity. The principal indices are listed lowest first, and the birefringence is their spread.", "Tensors have x along a and y in the plane of a and b, and a Born tensor is that of the atom at its site's listed position, with a row for each direction of the field. An element's sites are numbered in the structure's order.", "The listed frequencies are harmonic, at Γ and transverse, with each degenerate set given once. Stability away from Γ wasn't calculated.", "The static permittivity is for a cell that keeps its shape, so it leaves out any part from a piezoelectric strain.", "The remaining notes are on the crystal's structure and ground state.", "The gap in r²SCAN+rVV10 is typically 20 to 30% too narrow, by our tests."], "structure": {"cell": {"a": 6.671, "b": 11.716, "c": 6.65, "beta": 108.49}, "sites": [["Ga", "4a", 0, 0.2474, 0], ["Al", "4a", 0.0306, 0.4149, 0.5039], ["Se", "4a", 0.3705, 0.0779, 0.6206], ["Se", "4a", 0.3886, 0.2572, 0.1124], ["Se", "4a", 0.3965, 0.4163, 0.6419]], "relaxed_in": "r²SCAN+rVV10", "starting_structure": "a calculated one, made by putting other elements into a structure from the Materials Project or the Crystallography Open Database and relaxing it with the learned potential PET-OMat"}, "values": {"static_permittivity": 9.39, "electronic_permittivity": 6.29, "ionic_permittivity": 3.1, "refractive_index": 2.51, "principal_refractive_indices": [2.486, 2.491, 2.543], "birefringence": 0.057, "reflectance_below_the_gap": 0.185, "electronic_polarisability_Å3_per_formula_unit": 18.8, "static_permittivity_tensor": [[8.88, 0, -0.42], [0, 8.92, 0], [-0.42, 0, 10.4]], "electronic_permittivity_tensor": [[6.23, 0, -0.08], [0, 6.18, 0], [-0.08, 0, 6.44]], "born_charges_e": [{"site": "Ga", "mean": 2.61, "tensor": [[2.55, 0.46, 0.13], [-0.4, 2.59, -0.25], [0.23, 0.24, 2.69]]}, {"site": "Al", "mean": 2.53, "tensor": [[2.64, 0.53, -0.19], [-0.75, 2.45, 0.06], [-0.28, -0.15, 2.51]]}, {"site": "Se1", "mean": -1.79, "tensor": [[-1.01, 0.13, 0.41], [0.11, -2.26, -0.07], [0.39, 0.06, -2.1]]}, {"site": "Se2", "mean": -1.73, "tensor": [[-2.01, 0.64, -0.27], [0.42, -1.28, -0.42], [-0.29, -0.55, -1.92]]}, {"site": "Se3", "mean": -1.62, "tensor": [[-2.17, 0.37, -0.09], [0.52, -1.5, 0.04], [-0.05, 0.08, -1.18]]}], "infrared_active_frequencies_cm-1": [59, 60, 72, 82, 96, 98, 107, 114, 128, 133, 134, 158, 194, 201, 201, 217, 222, 229, 234, 273, 278, 307, 327, 328, 344, 404, 407], "permittivity_that_each_adds": [0.01, 0.23, 0.1, 0.27, 0.14, 0.0, 0.07, 0.02, 0.07, 0.02, 0.01, 0.02, 0.03, 0.0, 0.01, 0.42, 0.04, 0.06, 0.24, 0.2, 0.19, 0.33, 0.15, 0.1, 0.18, 0.01, 0.21], "other_optical_frequencies_cm-1": [], "highest_polar_longitudinal_frequency_cm-1": 430}, "ground_state": {"method": "r²SCAN+rVV10", "program": "dft", "energy_above_hull_meV_per_atom": 5, "magnetic_order": "none"}, "notes_on_the_results": {"notes": ["Of the 3.10 that the ions add to the mean permittivity, 0.42 comes from the vibration at 217 cm⁻¹ (kinetic energy 57% Se and 43% Ga), 0.33 from that at 307 cm⁻¹ (74% Al and 26% Se) and 0.27 from that at 82 cm⁻¹ (72% Se and 27% Ga). The lowest vibration that adds 0.1 or more is at 60 cm⁻¹ (74% Se and 21% Ga), and adds 0.23. The polar vibrations' mean frequency, weighted by what each adds and taken over inverse squares, is 130 cm⁻¹.", "The lowest optical vibration's kinetic energy is 72% Se and 23% Ga, and the highest one's 83% Al and 16% Se."]}, "run_times": {"this_property": ["r²SCAN+rVV10 finite-difference Γ-point phonons with their ground state (10 atoms, 4×4×4 k-mesh): 1.7 min on 16 vCPUs (AMD EPYC).", "r²SCAN DFPT permittivity and Born charges with their ground state (10 atoms, 4×4×4 k-mesh, further k-points of its own for the field's response): 48 s on 16 vCPUs (AMD EPYC).", "Together these used 39 vCPU-minutes."]}}